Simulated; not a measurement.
{"step": "Al(C2H5)2(acac)* → Al(C2H5)2* + acac*", "abbreviations": {"acac": "acetylacetonate, C5H7O2"}, "face": "NiAl(100)", "about": "Part of a network of reactions for the thermal atomic layer deposition of NiAl on itself. The slab was cut from the crystal at rev-vdW-DF2's lattice (a = 2.881 Å), and is 8.6 Å thick, with its lowest 57% of atoms held and Al outermost. In rev-vdW-DF2 its surface energy is 26% above that of the lowest face that was tried, (110), at chemical potentials midway between those of the film's equilibria with its two neighbouring solids. In rev-vdW-DF2's tests of this slab with Cl, CO and an adatom, a finer k-mesh than the energies' moved an energy of adsorption by up to 0.02 eV (1.4%), a wider cell (where the site was the same) by 0.007 eV (0.4%), and more held layers by 0.03 eV (1.9%), where the percentages are of those energies' mean size.", "method": "Plane-wave PAW DFT in our DFT code. rev-vdW-DF2 made the structures and vibrations, from starts that learned potentials proposed, and r²SCAN+rVV10, optB88-vdW and RPBE are single points on those structures. optB88-vdW is close kin to rev-vdW-DF2, so their agreement shows little, and RPBE has no dispersion, so it binds large fragments too weakly. A star marks what is adsorbed. Each fragment is alone in its cell on a clean face, where a film that grows is crowded and rough. Energies are electronic, with no zero-point energy unless they say so. The slab is Al72Ni54, with its lowest 72 atoms held, in a cell of 1.49 nm² by 27.5 Å, with a dipole correction. Its k-mesh is 2×2 shifted for structures and 3×3 shifted for energies, which are extrapolated from a Gaussian smearing of 0.2 eV. Each energy had a search for lower electronic states. rev-vdW-DF2's also tested for a magnet, and the other methods have spin only where it found one. Wavenumbers are with the slab held still, so by the reduced mass the stretch of a bond to one of its atoms is too low, by up to about half where that atom is much the lighter. Reactants and products are each at their lowest found, and apart, from runs that aren't among those timed here. Free molecules and solids were relaxed in rev-vdW-DF2 too, in cells and meshes of their own, and each method has one cutoff for them and the slab. Atoms count as bonded within 1.22 times the sum of their covalent radii plus 0.1 Å, and hollows of different stacking aren't told apart.", "search": "The learned potential PET-MAD began 64 scans, and refined the lowest, which it also tried at 24 other places. Another learned potential climbed from 32 copies of the lowest tops. DFT tried 3 of the lowest paths, and a lower one may exist. Moves between sites and conformers are taken to be faster than the step. One calculator jumped between all these structures, which is the likely cause of any warning on its trajectory's energy.", "known_errors": ["Against 15 barriers of small molecules on Ru, Rh, Ir and NiAl, derived from measurements (three are those of functionals that match molecular beams, one of them RPBE), the mean absolute error was 0.41 eV (46% of the mean size) in rev-vdW-DF2, 0.50 (55%) in r²SCAN+rVV10, 0.35 (39%) in optB88-vdW and 0.16 (18%) in RPBE. On average rev-vdW-DF2 put the 7 from the gas 0.56 eV (77%) too low, the 5 splittings on the surface 0.29 eV (31%) too low and the 3 recombinations 0.28 eV (22%) too high. In rev-vdW-DF2, 29 differences between them of over 0.2 eV (0.87 on average) were 58% off, and 86% had the right sign. So rev-vdW-DF2 missed our pass mark (0.2 eV and 25%, with differences under 50% off and 85% right in sign). RPBE met it. Trends between faces are barely tested. No measured case had a halogen, a precursor or a large ligand, or was on Mo or a silicide.", "In all 26 whole reactions that were checked against tabulated enthalpies (of metal halides, carbonyls and RuO₄), all four methods put the way from the gaseous precursor to the film too far uphill, by a mean 1.6 to 1.9 eV a molecule (47% to 57% of the mean size). Their spread doesn't show this error, and how it's shared among the steps is unknown.", "A random 162 steps were searched again on PET-MAD alone, about three times as hard and from another seed. In rev-vdW-DF2 its top was over 0.1 eV lower (about 14% of a typical barrier) in 24, and that much higher in 11. Only 10 of the lower ones were converged saddles that lead to the products, and those were at most 0.5 eV lower.", "As a test of the program alone, VASP made r²SCAN+rVV10 single points on the same structures for 1099 steps of smaller fragments without spin. Its barriers differed from our DFT code's by a mean 0.004 eV (0.6% of their mean size), and by at most 0.03."], "outcome": "On the lowest proposed path DFT couldn't converge this step's saddle, so the barrier is only an estimate, which may be too high or too low. The top is no stationary point: DFT relaxed it with its reacting coordinates held where PET-MAD's path was highest, and with springs on any other bond within the adsorbate that was about to part. Its distances from the slab were held too, as a first relaxation slid away from that point or was otherwise unsound. ", "reaction_energy_eV": {"rev-vdW-DF2": 0.14, "r²SCAN+rVV10": 0.3, "optB88-vdW": 0.16, "RPBE": 0.04, "range": "0.26 eV, 162% of their mean size (0.16 eV without RPBE)", "signs": "agree"}, "in_rev-vdW-DF2": {"apart": {"Al(C2H5)2(acac)*": "C to 1 Al (×2); O to 1 Al (×2)", "Al(C2H5)2*": "Al to 4 Al; C to 1 Al", "acac*": "C to 1 Al (×3); O to 2 Al (×2)"}, "at_the_top": {"bonds_to_the_slab_Å": {"Al1–Al(s)": [2.54], "H11–Al(s)": [2.02], "O21–Al(s)": [1.82], "C22–Al(s)": [2.18], "C24–Al(s)": [2.07], "O29–Al(s)": [1.76]}, "own_bonds_Å": {"Al1–C2": 1.98, "C2–C5": 1.54, "Al1–C9": 2.01, "C9–C12": 1.53, "C16–C20": 1.5, "C20–O21": 1.31, "C20–C22": 1.41, "C22–C24": 1.55, "C24–C25": 1.53, "C24–O29": 1.43}, "bader_charge_e": "not given, as its basins were doubtful", "work_function_eV": {"clean": 4.24, "with_it": 3.85}, "largest_move_of_a_slab_atom_Å": 0.12}}, "notes": ["Whatever has over nine atoms other than H is in a wider cell than the rest. Each energy is taken against its own cell's clean slab.", "No barrier was sought between the gas and its adsorbed state."], "run_times": ["a search for a fragment's poses with the learned potential PET-MAD (155 atoms): 1,508 s on 16 vCPUs (AMD EPYC).", "a search for a step's saddles with the learned potential PET-MAD (155 atoms): 8,043 s on 16 vCPUs (AMD EPYC).", "rev-vdW-DF2 search for a saddle and its ends in our DFT code, with the learned potential PET-MAD choosing the steps, 2 runs (155 atoms): 5,410 to 21,832 s each on 16 vCPUs (AMD EPYC, Intel Xeon).", "rev-vdW-DF2 relaxation of a slab in our DFT code (126 atoms): 69 s on 16 vCPUs (Intel Xeon).", "rev-vdW-DF2 single point on a slab in our DFT code, with a search for lower electronic states, 3 runs (126 to 155 atoms): 41 to 755 s each on 16 vCPUs (AMD EPYC).", "r²SCAN+rVV10 single point on a slab in our DFT code, with a search for lower electronic states, 2 runs (126 to 155 atoms): 311 to 350 s each on 16 vCPUs (AMD EPYC, Intel Xeon).", "optB88-vdW single point on a slab in our DFT code, with a search for lower electronic states, 2 runs (126 to 155 atoms): 145 to 259 s each on 16 vCPUs (Intel Xeon).", "RPBE single point on a slab in our DFT code, with a search for lower electronic states, 2 runs (126 to 155 atoms): 66 to 196 s each on 16 vCPUs (AMD EPYC, Intel Xeon).", "searches for saddles and their ends with a learned potential, and not DFT (155 atoms): 53 s on one shared H100.", "rev-vdW-DF2 relaxation of a held top in our DFT code, with the learned potential PET-MAD choosing the steps, 2 runs (155 atoms): 128 to 141 s each on 16 vCPUs (AMD EPYC).", "rev-vdW-DF2 force constants of an adsorbate by finite differences in our DFT code, 5 runs (155 atoms): 934 to 2,144 s each on 16 vCPUs (AMD EPYC, Intel Xeon)."]}